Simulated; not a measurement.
{"formula": "MnAlTeO6", "space_group": "C2/c", "property": "relaxed structure and formation energy", "method": {"name": "r²SCAN+U (U = 1.7 eV on Mn)", "program": "dft", "known_error": "On oxides and halides with a U in our tests, it missed measured formation enthalpies by 0.03 eV per atom and volumes by 1% on average. Its competing phases and elements may have used one too. Put on one zero, their energies agreed within 0.13 meV per atom in nine of ten, but about one magnetic run in fifty ended in another state."}, "notes": ["A learned potential took the relaxation's first steps, and DFT finished it. No distortion of lower symmetry was looked for, except any that an order of spins or orbitals brings, so the crystal may be unstable against one.", "The values with spin–orbit coupling rest on a further run, with no atom moved and the spins started along c. All the others leave it out.", "The hull is built from a list of measured and predicted phases of these elements, in the same method. Most of those were relaxed by a learned potential and then loosely by DFT, which in a few left the potential's cell as it was.", "The energies of the metals with a U, and of O₂, F₂ and Cl₂, each have a shift that is fitted to measured formation enthalpies.", "A label such as O1 counts that element's sites, in the structure's order.", "The formation energy is relative to Mn's fitted energy, fcc Al, trigonal Te and O₂'s fitted energy.", "Our list of phases has no other structure of this formula, so none was compared.", "In our tests on oxides, the gap in r²SCAN with a U missed measured ones by 0.5 eV on average, and was about as often too wide as too narrow.", "r²SCAN+U can choose the wrong magnetic order, or give one to a crystal that really has none.", "With a U, an order of the d orbitals can distort a crystal far more than it really does."], "caution": "Some of these results are doubtful; see the notes after them.", "values": {"formation_energy_eV_per_atom": -1.99, "energy_above_hull_meV_per_atom": 81, "band_gap_eV": 0.89, "gap_is_direct": false, "least_direct_gap_eV": 0.99, "density_g_per_cm3": 5.47, "volume_Å3_per_atom": 10.3, "magnetic_order": "ferromagnetic", "kind_of_order_is_decided_in_this_method": true, "net_moment_μB_per_formula_unit": 4.0, "formation_energy_with_spin_orbit_eV_per_atom": -1.983, "band_gap_with_spin_orbit_eV": 0.89, "dimensions_of_bonding": 3, "is_polar": false, "nearest_neighbours_Å": {"Al–O": 1.85, "Te–O": 1.89, "Mn–O": 1.97}, "neighbours": {"Mn": "6 O (2 at 1.97, 2 at 2.03 and 2 at 2.25 Å) [MnO₆ octahedron, uneven bonds, angles 86 to 94°]", "Al": "6 O (2 at 1.85, 2 at 1.92 and 2 at 1.93 Å) [AlO₆ octahedron, angles 83 to 94°]", "Te": "6 O (2 at 1.89, 2 at 1.93 and 2 at 1.95 Å) [TeO₆ octahedron, angles 83 to 95°]", "O1": "1 Al at 1.92 Å, 1 Te at 1.93 Å and 1 Mn at 2.03 Å", "O2": "1 Al at 1.93 Å, 1 Te at 1.95 Å and 1 Mn at 1.97 Å", "O3": "1 Al at 1.85 Å, 1 Te at 1.89 Å (Al–O–Te 99°) and 1 Mn at 2.25 Å"}, "shortest_distances_of_other_pairs_Å": {"Mn–Al": 3.52}, "lowest_mixture_of_other_formulas": [{"formula": "Al2TeO6", "space_group": "P4_2/mnm", "share_of_atoms": 0.5, "formation_energy_eV_per_atom": -2.479, "structure_is_by_analogy": true}, {"formula": "Mn2TeO6", "space_group": "P312", "share_of_atoms": 0.5, "formation_energy_eV_per_atom": -1.665, "structure_is_from": "our own calculations"}], "energy_above_that_mixture_meV_per_atom": 81}, "structure": {"cell": {"a": 4.894, "b": 8.628, "c": 8.784, "beta": 91}, "sites": [["Mn", "4a", 0, 0, 0], ["Al", "4e", 0, 0.3187, 0.25], ["Te", "4e", 0, 0.6523, 0.25], ["O", "8f", 0.1567, 0.4852, 0.3679], ["O", "8f", 0.1704, 0.1581, 0.3714], ["O", "8f", 0.1854, 0.1921, 0.8629]], "relaxed_in": "r²SCAN+U (U = 1.7 eV on Mn)", "before_relaxation": {"source": "a calculated one from the Alexandria database", "space_group": "P-31c", "cell": {"a": 5.014, "c": 8.914}, "sites": [["Mn", "2b", 0, 0, 0], ["Al", "2c", "1/3", "2/3", 0.25], ["Te", "2d", "2/3", "1/3", 0.25], ["O", "12i", 0.0048, 0.3535, 0.1334]]}}, "notes_on_the_results": {"notes": ["The crystal's relaxation began in space group P-31c with 18 atoms in the primitive cell, and didn't keep that symmetry.", "Through its 6 O, Mn shares corners with 6 Al and 6 Te. Through its 6 O, Al shares edges with 3 Te, and corners with 6 Mn. Through its 6 O, Te shares edges with 3 Al, and corners with 6 Mn.", "Occupations of the d shells' natural orbitals, out of 1 for each spin, with U = 1.7 eV on Mn: Mn, majority 1.00 × 2, 0.99, 0.98, 0.46 and minority 0.21, 0.13, 0.07, 0.05, 0.04.", "The electrons with a U may settle in several states, and this is the lowest that a search found in this cell. The orbitals with a U have less symmetry than the starting structure, and the atoms were free to follow.", "The band gap is indirect, from the zone-boundary point k = (0, 1, 0) to a point near k = (0.36, 0, 0.28). Both edges of the gap belong to the majority spin. The least direct gap within one spin lies at the zone-boundary point k = (0, 1, 0). Here k is in the reciprocal axes of the conventional cell."]}, "run_times": {"relaxation_and_ground_state": ["The learned potential PET-OMat, first guess at the structure, which DFT may not use (18 atoms): 9 s on 4 vCPUs (Intel Xeon).", "r²SCAN+U single point, 12 runs (spin-polarised): from 12 s to 36 s (both of those: 18 atoms, 75 k-points) on 4 vCPUs (AMD EPYC), summing to 4.6 min.", "r²SCAN+U single point, 28 runs (spin-polarised): from 9 s (18 atoms, 96 k-points, light settings) to 67 s (36 atoms, 108 k-points) on 16 vCPUs (AMD EPYC), summing to 13 min.", "r²SCAN+U search for the lowest filling of the orbitals, 3 runs (spin-polarised, light settings): from 12 s to 41 s (both of those: 18 atoms, 18 k-points) on 4 vCPUs (AMD EPYC), summing to 89 s.", "r²SCAN+U relaxation, 4 runs (spin-polarised): from 25 s (18 atoms, 320 k-points, 6 steps) to 89 s (36 atoms, 54 k-points, 12 steps) on 16 vCPUs (AMD EPYC), summing to 3.5 min.", "r²SCAN+U single point, 2 runs (spin-polarised, light settings): 16 s (18 atoms, 196 k-points) and 36 s (36 atoms, 96 k-points) on 16 vCPUs (AMD EPYC).", "r²SCAN+U single point with band energies, 3 runs (18 atoms, spin-polarised): from 11 s (60 k-points, bands at 19 k-points) to 33 s (256 k-points, bands at 189 k-points) on 16 vCPUs (AMD EPYC), summing to 61 s.", "r²SCAN+U+SOC single point with band energies (18 atoms, 60 k-points, bands at 19 k-points): 72 s on 16 vCPUs (AMD EPYC).", "Together these used 5.6 vCPU-hours."]}}